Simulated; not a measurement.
{"formula": "SrPd2As", "space_group": "Pnma", "property": "electric field gradients and quadrupole couplings", "method": {"name": "r²SCAN", "program": "dft", "known_error": "In our tests on 74 crystals, 83 quadrupole couplings of various elements lay typically 10% from the measured ones, and within 25% four times in five, though small ones can be far off."}, "notes": ["The gradients are for atoms at rest. Vzz is the tensor's principal value of largest size. A coupling is the size of eQVzz/h, for the isotope's tabulated quadrupole moment Q (Stone, IAEA, INDC(NDS)-0833, 2021)."], "caution": "Some of these results are doubtful; see the notes after them.", "structure": {"cell": {"a": 7.777, "b": 7.014, "c": 5.867}, "sites": [["Sr", "4c", 0.0239, 0.25, 0.139], ["Pd", "8d", 0.1686, 0.0524, 0.5884], ["As", "4c", 0.3674, 0.25, 0.853]], "relaxed_in": "r²SCAN", "starting_structure": "a calculated one from the Alexandria database"}, "values": {"sites": {"Sr": {"Vzz_1e21_V_per_m2": 4.03, "asymmetry": 0.4, "isotope": "87Sr", "quadrupole_coupling_size_MHz": 29.7, "highest_NQR_line_MHz": 4.89}, "Pd": {"Vzz_1e21_V_per_m2": null}, "As": {"Vzz_1e21_V_per_m2": -8.67, "asymmetry": 0.96, "Vzz_axis": "at 56° to its shortest bond (to Pd)", "isotope": "75As", "quadrupole_coupling_size_MHz": 65.2, "highest_NQR_line_MHz": 37.2}}}, "ground_state": {"method": "r²SCAN", "program": "dft", "energy_above_hull_meV_per_atom": 62, "magnetic_order": "none"}, "notes_on_the_results": {"notes": ["In 10²¹ V/m², Vzz comes out as +6.79 (asymmetry 0.83) at Pd. That isn't given as a value, since it's what is left of large parts that cancel, on which our codes have disagreed.", "By Löwdin's projections, As's p orbital along the axis of Vzz holds 1.30 electrons, and the two across it 1.21 each on average. These counts move charge from anions to cations, so they compare only between sites with like neighbours, and to about 0.03 electron. In our tests an imbalance of under 0.2 electron followed the gradient poorly.", "At Sr, a coarser mesh of k-points may change the gradient by up to a quarter, or by 0.04 × 10²¹ V/m² where it is small.", "Where the asymmetry is near 1, Vzz's sign and axis say little."]}, "run_times": {"this_property": ["r²SCAN single point with electric field gradients, 2 runs (16 atoms): 27 s (300 k-points) and 32 s (588 k-points) on 16 vCPUs (Intel Xeon).", "r²SCAN single point (16 atoms, 300 k-points): 35 s on 16 vCPUs (Intel Xeon).", "Together these used 25 vCPU-minutes."]}}